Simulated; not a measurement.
{"formula": "Y2(CN2)NCl", "space_group": "Cmmm", "property": "band gap", "method": {"name": "HSE06, without phonons or spin–orbit coupling, but for the values that name the coupling", "program": "dft", "known_error": "In our tests on 150 semiconductors to which it gave 1 to 4 eV, HSE06 missed the measured gap by 0.3 eV on average, and was up to about 1 eV too narrow in ionic ones."}, "notes": ["Coordinates of k are in the reciprocal axes of the conventional cell."], "values": {"band_gap_eV": 2.99, "gap_type": "indirect", "valence_top_at": "zone-boundary point k = (0, 0, 0.5)", "conduction_bottom_at": "zone-boundary point k = (0, 1, 0)", "least_direct_gap_eV": 3.74, "least_direct_gap_at": "zone-boundary point k = (0, 1, 0)", "band_gap_with_spin_orbit_eV": 2.99}, "structure": {"cell": {"a": 9.128, "b": 13.002, "c": 3.692}, "sites": [["Y", "4g", 0.2153, 0, 0], ["Y", "4j", 0, 0.3676, 0.5], ["C", "4e", 0.25, 0.25, 0], ["N", "4h", 0.3437, 0, 0.5], ["N", "8p", 0.1683, 0.3245, 0], ["Cl", "4j", 0, 0.1224, 0.5]], "relaxed_in": "r²SCAN", "starting_structure": "a calculated one, made by putting other elements into a structure from the Materials Project or the Crystallography Open Database and relaxing it with the learned potential PET-OMat"}, "ground_state": {"method": "r²SCAN", "program": "dft", "energy_above_hull_meV_per_atom": 0, "band_gap_eV": 2.27, "magnetic_order": "none"}, "notes_on_the_results": {"notes": ["Spin–orbit coupling doesn't change the gap in r²SCAN on this structure, and so is taken not to change HSE06's."]}, "run_times": {"this_property": ["HSE06 single point with band energies (14 atoms, 54 k-points, bands at 5 k-points): 9 s on 16 vCPUs (AMD EPYC).", "r²SCAN+SOC single point with band energies (14 atoms, 40 k-points, with a search for the band edges over many further k-points): 13 s on 16 vCPUs (Intel Xeon).", "Together these used 5.9 vCPU-minutes.", "Of these, the runs added for a study of the band edges with spin–orbit coupling (methods run: r²SCAN+SOC) used 3.5 vCPU-minutes.", "A calculation may also rest on runs that weren't added for it."]}}